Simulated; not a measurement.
{"material": "amorphous SiO₂/largely crystalline HfO₂ with an oxide layer of 50% B and 50% Y", "family": "dipole layers between amorphous silica and largely crystalline hafnia", "design": {"dopant": "B", "codopant": "Y", "share": 50}, "added_cations_1e14_per_cm2": {"B": 3.63, "Y": 3.63}, "method": "Learned potentials made this structure. NEP89 quenched the two films, and PET-MAD relaxed them, and then, with every mass set to 25 u, melted the middle of the stack at 5000 K, held it at 3200 K for 4.5 ps, cooled it to 1400 K in 9 ps and then to 100 K, and relaxed it. r²SCAN at 500 eV (PAW, Γ point, dipole correction) then relaxed it for up to 12 steps, towards 0.12 eV/Å. Atoms tagged 0 stayed where the potentials put them, and those tagged 2 moved as one body. The undoped stacks' and crystalline oxides' values were calculated beforehand in the DFT code, with the same PAW files. A threshold shift is the vacuum step of a blank, which is the same stack with a layer of HfO₂, less this stack's.", "check_against_measurements": "This method missed its check: for six elements, differences between mean shifts were 0.32 V off, where 0.25 was allowed and predicting no change gives 0.44. That supports a large change's direction, and not its size. The other quantities are unchecked. No measured shift was compared for B. Measured with Y alone, in other stacks: −0.14 V for 0.1 nm of its oxide, and −0.22 V for 0.7 nm (Zheng et al., IEEE Transactions on Electron Devices, 2022).", "limits": "There is no silicon channel, gate metal or fixed charge, and the layer was put at the interface by hand. The potentials have no explicit long-range electrostatics. PET-MAD's energies favour large dipoles more than r²SCAN's do, so it probably exaggerates differences between layers. The slab's free faces can set its gap. The melt's height is fixed by an assumed volume for each oxide, which the added thickness mostly repeats.", "note": "This is one small glass. Its step scatters from glass to glass by 0.6 to 1.2 V, depending on the layer, so only the mean of many is a prediction. A state's shares are as the DFT code divides it among the atoms, and another division would give other shares.", "zero_of_the_shifts": "The blank only adds HfO₂ to HfO₂, which should shift nothing, yet its vacuum step lies 0.26 ± 0.05 V from that of the stack with no layer, for an unknown cause. So the zero of these shifts is unsure by about that much, and those from the blank were mostly more negative than the measured ones. This layer's mean shift is negative from the blank and positive from the stack with no layer, so the calculation doesn't show which way it moves a threshold.", "threshold_shift_of_all_cells_V": {"mean": -0.194, "standard_error": 0.08, "cells": 128, "mean_from_the_stack_with_no_layer": 0.071}, "r2SCAN": {"vacuum_step_hafnia_less_silica_eV": -1.625, "slab_gap_eV": 4.379, "highest_filled_state_shares": {"Si": 0.0, "O": 0.94, "Hf": 0.06, "B": 0.0, "Y": 0.0}, "lowest_empty_state_shares": {"Si": 0.0, "O": 0.4, "Hf": 0.6, "B": 0.0, "Y": 0.0}, "threshold_shift_V": 0.358, "largest_force_left_eV_per_angstrom": 0.089, "dopants": {"B": {"effective_coordination_number": 2.85, "oxygen_bond_angstrom": 1.369, "share_of_its_oxygens_on_Si": 0.0, "share_of_its_oxygens_on_Hf": 0.55}, "Y": {"effective_coordination_number": 5.39, "oxygen_bond_angstrom": 2.276, "share_of_its_oxygens_on_Si": 0.11, "share_of_its_oxygens_on_Hf": 0.63}}, "Si_O_Si_bridges": 47, "oxygens_on_one_Si": 2, "O_O_bonds": 0}, "structure_from_the_learned_potentials": {"cell_angstrom": [10.5, 10.5, 29.0], "elements": "Si O Si O O O O O O Si O O Si O O O Si O O O Si O O O Si O O O O O Si O Si Si Si Si Si Si O O O O O Si Si O O O Si O O Si O Si Si O O Si O Si O O O O Si O O O O O Si O O O O Hf O O O O Hf O O Hf O Hf Hf O O O O O Hf O Hf O Hf O Hf Hf Hf O Hf O Hf O Hf O Hf O O Hf O O Hf O Hf O O O O O O Hf Hf Hf Hf O O O O Hf O O O O O O O O O Hf O O B O Y Y B O B Y O O O O Y O O B O O O O", "tags": "11010110011110111000000011111010111100011100100100101001100110111001000112222112122212121111211211121212221122211211221112111221122222221111221211111111111111111111", "positions_angstrom": [[8.575, 2.941, 11.624], [8.252, 2.021, 12.928], [9.562, 9.841, 6.485], [10.141, 7.837, 11.792], [8.583, 8.67, 5.877], [10.129, 3.379, 11.69], [0.292, 10.352, 11.353], [3.155, 3.699, 8.04], [9.185, 4.072, 5.78], [3.327, 5.453, 11.469], [2.487, 0.286, 9.961], [2.649, 9.664, 12.307], [7.763, 8.209, 9.659], [2.905, 9.26, 7.773], [3.776, 8.541, 10.207], [5.772, 3.214, 10.018], [2.614, 9.272, 9.348], [1.441, 1.63, 7.476], [7.373, 2.01, 5.96], [2.531, 6.176, 7.49], [7.741, 3.559, 6.411], [5.068, 5.57, 7.77], [2.299, 7.861, 5.549], [6.284, 1.317, 8.231], [1.846, 0.327, 11.468], [1.303, 2.962, 9.762], [9.142, 9.067, 9.704], [4.818, 4.911, 11.846], [6.472, 0.216, 12.301], [8.574, 0.166, 7.502], [6.45, 9.164, 12.001], [7.752, 3.458, 8.067], [3.604, 8.41, 11.831], [6.972, 2.516, 9.157], [5.913, 3.768, 11.568], [6.74, 1.489, 13.25], [7.122, 0.737, 6.975], [2.515, 6.272, 5.872], [0.587, 4.054, 7.495], [2.317, 9.049, 15.206], [5.675, 2.602, 12.681], [3.378, 5.619, 9.861], [2.121, 0.061, 5.572], [1.067, 1.28, 5.907], [8.66, 7.189, 12.086], [4.037, 5.784, 5.395], [10.129, 0.573, 5.572], [1.222, 8.503, 9.73], [3.575, 5.255, 8.324], [0.416, 9.106, 6.997], [7.496, 4.184, 11.684], [7.108, 8.424, 6.576], [8.829, 6.159, 13.277], [5.492, 5.781, 6.209], [1.964, 9.177, 6.447], [6.57, 9.005, 10.394], [5.049, 8.558, 12.545], [1.657, 3.068, 8.212], [7.347, 8.009, 8.135], [1.206, 3.182, 11.351], [8.039, 6.875, 10.587], [6.373, 9.893, 6.416], [3.061, 6.91, 12.138], [2.09, 4.453, 11.807], [10.449, 8.932, 10.637], [0.985, 2.749, 5.198], [1.237, 5.369, 5.324], [8.144, 2.133, 10.247], [6.233, 7.219, 5.943], [6.572, 4.59, 5.883], [0.334, 4.105, 5.895], [7.696, 8.391, 12.709], [9.661, 6.182, 17.948], [2.323, 8.174, 21.982], [0.56, 3.241, 23.797], [4.072, 7.06, 22.269], [5.818, 5.654, 21.783], [0.554, 1.532, 20.152], [4.089, 1.586, 20.137], [7.576, 0.434, 23.734], [5.85, 0.332, 19.65], [4.068, 3.245, 23.795], [0.566, 0.432, 23.74], [4.066, 1.809, 22.27], [7.334, 9.483, 19.67], [0.572, 7.058, 22.275], [9.27, 5.166, 19.791], [7.564, 3.243, 23.793], [7.488, 6.885, 16.419], [7.589, 4.169, 19.932], [2.252, 9.184, 18.025], [4.078, 4.232, 19.941], [9.314, 4.393, 23.37], [9.534, 3.856, 17.946], [5.933, 5.156, 19.775], [2.31, 0.397, 21.785], [9.268, 0.116, 19.583], [0.261, 8.489, 16.234], [5.842, 5.692, 16.515], [2.314, 4.392, 23.37], [2.397, 0.033, 19.726], [5.816, 2.925, 21.975], [0.527, 7.992, 18.484], [4.064, 5.684, 23.736], [0.562, 1.807, 22.268], [4.078, 8.492, 23.797], [7.384, 7.989, 18.328], [0.541, 6.754, 20.134], [5.817, 4.394, 23.364], [7.572, 8.493, 23.795], [5.822, 8.177, 21.973], [3.948, 7.847, 18.28], [0.573, 4.162, 19.938], [9.315, 5.653, 21.789], [2.266, 5.367, 19.699], [2.091, 6.619, 18.042], [9.325, 9.645, 23.366], [9.326, 8.175, 21.982], [0.582, 9.492, 19.885], [10.082, 0.97, 17.882], [7.734, 6.756, 20.003], [0.577, 8.49, 23.802], [3.801, 6.849, 20.055], [4.082, 2.856, 18.413], [0.671, 2.636, 18.458], [7.567, 1.809, 22.264], [5.825, 9.642, 23.365], [5.763, 6.677, 18.453], [4.169, 9.508, 19.665], [5.819, 0.4, 21.783], [7.563, 5.686, 23.742], [7.572, 7.06, 22.269], [4.069, 0.434, 23.738], [2.313, 2.921, 21.985], [9.32, 0.4, 21.779], [2.308, 5.649, 21.787], [1.225, 6.888, 14.835], [2.314, 3.988, 18.085], [5.4, 1.317, 17.911], [5.6, 4.203, 17.892], [0.566, 5.682, 23.747], [2.323, 9.643, 23.37], [7.624, 1.393, 20.094], [9.314, 2.927, 21.977], [1.379, 8.131, 15.363], [10.276, 4.992, 15.973], [9.413, 6.831, 15.163], [2.129, 5.245, 15.953], [2.788, 2.213, 15.782], [5.676, 9.014, 17.514], [4.327, 4.002, 14.97], [1.333, 0.102, 16.407], [5.61, 4.417, 15.021], [6.495, 1.062, 14.766], [9.211, 8.868, 18.259], [3.299, 4.503, 14.314], [5.178, 0.173, 16.077], [3.875, 3.102, 16.082], [2.396, 1.375, 18.196], [9.816, 4.975, 17.228], [1.485, 2.5, 16.009], [3.201, 0.951, 15.5], [4.11, 6.594, 16.481], [1.834, 1.833, 12.056]]}, "structure_after_r2SCAN": {"cell_angstrom": [10.5, 10.5, 29.0], "elements": "Si O Si O O O O O O Si O O Si O O O Si O O O Si O O O Si O O O O O Si O Si Si Si Si Si Si O O O O O Si Si O O O Si O O Si O Si Si O O Si O Si O O O O Si O O O O O Si O O O O Hf O O O O Hf O O Hf O Hf Hf O O O O O Hf O Hf O Hf O Hf Hf Hf O Hf O Hf O Hf O Hf O O Hf O O Hf O Hf O O O O O O Hf Hf Hf Hf O O O O Hf O O O O O O O O O Hf O O B O Y Y B O B Y O O O O Y O O B O O O O", "tags": "11010110011110111000000011111010111100011100100100101001100110111001000112222112122212121111211211121212221122211211221112111221122222221111221211111111111111111111", "positions_angstrom": [[8.567, 2.899, 11.64], [8.193, 1.966, 12.93], [9.562, 9.841, 6.485], [10.154, 7.862, 11.793], [8.583, 8.67, 5.877], [10.133, 3.302, 11.726], [0.333, 10.347, 11.355], [3.155, 3.699, 8.04], [9.185, 4.072, 5.78], [3.326, 5.443, 11.466], [2.531, 0.27, 9.969], [2.696, 9.647, 12.318], [7.774, 8.235, 9.652], [2.905, 9.26, 7.773], [3.803, 8.522, 10.196], [5.79, 3.229, 10.021], [2.641, 9.26, 9.347], [1.441, 1.63, 7.476], [7.373, 2.01, 5.96], [2.531, 6.176, 7.49], [7.741, 3.559, 6.411], [5.068, 5.57, 7.77], [2.299, 7.861, 5.549], [6.284, 1.317, 8.231], [1.891, 0.313, 11.47], [1.288, 2.943, 9.761], [9.171, 9.062, 9.685], [4.839, 4.951, 11.819], [6.326, 0.254, 12.278], [8.574, 0.166, 7.502], [6.44, 9.207, 11.967], [7.752, 3.458, 8.067], [3.63, 8.377, 11.814], [6.975, 2.513, 9.155], [5.927, 3.798, 11.563], [6.653, 1.499, 13.248], [7.122, 0.737, 6.975], [2.515, 6.272, 5.872], [0.587, 4.054, 7.495], [2.753, 9.239, 15.577], [5.646, 2.662, 12.695], [3.366, 5.616, 9.857], [2.121, 0.061, 5.572], [1.067, 1.28, 5.907], [8.66, 7.254, 12.098], [4.037, 5.784, 5.395], [10.129, 0.573, 5.572], [1.248, 8.498, 9.732], [3.575, 5.255, 8.324], [0.416, 9.106, 6.997], [7.522, 4.173, 11.706], [7.108, 8.424, 6.576], [8.848, 6.288, 13.338], [5.492, 5.781, 6.209], [1.964, 9.177, 6.447], [6.597, 9.073, 10.365], [5.09, 8.483, 12.504], [1.657, 3.068, 8.212], [7.347, 8.009, 8.135], [1.211, 3.153, 11.35], [8.02, 6.916, 10.616], [6.373, 9.893, 6.416], [3.042, 6.902, 12.124], [2.093, 4.431, 11.794], [10.473, 8.938, 10.624], [0.985, 2.749, 5.198], [1.237, 5.369, 5.324], [8.138, 2.117, 10.251], [6.233, 7.219, 5.943], [6.572, 4.59, 5.883], [0.334, 4.105, 5.895], [7.73, 8.51, 12.679], [9.734, 6.494, 17.949], [2.393, 8.428, 21.958], [0.63, 3.494, 23.774], [4.142, 7.314, 22.245], [5.888, 5.907, 21.759], [0.641, 1.807, 20.12], [4.142, 1.842, 20.11], [7.646, 0.687, 23.71], [5.896, 0.609, 19.609], [4.138, 3.498, 23.772], [0.637, 0.685, 23.716], [4.136, 2.063, 22.247], [7.364, 9.76, 19.509], [0.642, 7.311, 22.252], [9.328, 5.444, 19.773], [7.634, 3.497, 23.769], [7.618, 7.1, 16.359], [7.662, 4.44, 19.914], [2.296, 9.436, 18.119], [4.151, 4.47, 19.921], [9.385, 4.647, 23.347], [9.614, 4.166, 17.89], [5.982, 5.401, 19.746], [2.381, 0.651, 21.762], [9.322, 0.373, 19.532], [0.477, 8.824, 16.176], [5.96, 5.881, 16.47], [2.384, 4.646, 23.347], [2.465, 0.296, 19.712], [5.886, 3.178, 21.952], [0.593, 8.265, 18.505], [4.135, 5.938, 23.713], [0.632, 2.06, 22.245], [4.148, 8.746, 23.773], [7.457, 8.214, 18.241], [0.628, 7.024, 20.13], [5.887, 4.648, 23.341], [7.642, 8.747, 23.771], [5.893, 8.431, 21.95], [4.019, 8.083, 18.233], [0.633, 4.439, 19.913], [9.385, 5.907, 21.766], [2.346, 5.621, 19.68], [2.153, 6.877, 18.014], [9.395, 9.899, 23.342], [9.396, 8.428, 21.958], [0.604, 9.767, 19.901], [10.152, 1.242, 17.855], [7.823, 7.043, 19.97], [0.647, 8.744, 23.779], [3.906, 7.084, 20.02], [4.156, 3.093, 18.362], [0.734, 2.929, 18.426], [7.638, 2.063, 22.241], [5.895, 9.896, 23.342], [5.866, 6.89, 18.401], [4.264, 9.759, 19.624], [5.89, 0.654, 21.759], [7.633, 5.939, 23.719], [7.642, 7.314, 22.246], [4.139, 0.687, 23.715], [2.383, 3.175, 21.962], [9.391, 0.654, 21.755], [2.378, 5.902, 21.763], [1.498, 7.232, 14.84], [2.393, 4.246, 18.09], [5.337, 1.464, 17.83], [5.695, 4.402, 17.87], [0.636, 5.936, 23.724], [2.394, 9.896, 23.347], [7.683, 1.644, 20.073], [9.384, 3.181, 21.953], [1.697, 8.414, 15.474], [10.422, 5.366, 15.977], [9.594, 7.16, 15.095], [2.252, 5.497, 15.954], [2.72, 2.529, 15.738], [5.667, 9.146, 17.378], [4.37, 4.184, 14.951], [1.339, 0.407, 16.437], [5.657, 4.571, 15.02], [6.371, 1.055, 14.752], [9.291, 9.138, 18.184], [3.349, 4.67, 14.267], [4.928, 0.233, 15.99], [3.859, 3.337, 16.089], [2.448, 1.615, 18.15], [9.91, 5.307, 17.213], [1.447, 2.84, 16.081], [3.044, 1.289, 15.308], [4.2, 6.7, 16.473], [1.864, 1.817, 12.059]]}, "run_times": ["melt and quench of 2 cells with the learned potential PET-MAD, 64 runs (164 atoms): 2,114 to 5,485 s each on 4 vCPUs (AMD EPYC, Intel Xeon).", "r²SCAN relaxation, 128 runs (164 atoms): 118 to 1,173 s each on 16 vCPUs (AMD EPYC, Intel Xeon).", "HSE06 single point, 4 runs (164 atoms): 602 to 1,145 s each on 16 vCPUs (Intel Xeon)."]}